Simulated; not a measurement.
{"formula": "Rb2WSe4", "space_group": "Pnma", "property": "band gap under pressure", "method": {"name": "r²SCAN+rVV10, from cells of slightly less and more volume with the shape and atoms relaxed, at 0 K", "program": "dft", "known_error": "In our tests of r²SCAN on nine mostly stiff crystals without moments, the gap's dE/d ln V was on average 1.0 eV from the measured one and its dE/dP 7 meV per GPa, though a soft crystal's error per GPa can be many times that."}, "notes": ["The slopes leave out spin–orbit coupling, which can change them.", "The remaining notes are on the crystal's structure and ground state.", "The gap in r²SCAN+rVV10 is typically 20 to 30% too narrow, by our tests."], "values": {"gap_slope_with_pressure_meV_per_GPa": -80.2, "gap_slope_with_log_volume_eV": 1.4, "least_direct_gap_slope_with_log_volume_eV": 1.4, "hydrostatic_bulk_modulus_GPa": 17.5}, "structure": {"cell": {"a": 9.983, "b": 7.243, "c": 12.764}, "sites": [["Rb", "4c", 0.0455, 0.25, 0.1593], ["Rb", "4c", 0.3393, 0.25, 0.8883], ["W", "4c", 0.2493, 0.25, 0.5722], ["Se", "4c", 0.2139, 0.25, 0.3929], ["Se", "4c", 0.4775, 0.25, 0.612], ["Se", "8d", 0.1481, 0.5071, 0.644]], "relaxed_in": "r²SCAN+rVV10", "starting_structure": "a calculated one from the Materials Project"}, "ground_state": {"method": "r²SCAN+rVV10", "program": "dft", "energy_above_hull_meV_per_atom": 0, "band_gap_eV": 1.55, "band_gap_with_spin_orbit_eV": 1.52, "magnetic_order": "none"}, "notes_on_the_results": {"notes": ["With 2% less and more volume (steps of 0.02 in ln V), and the shape and atoms relaxed, the pressure changes by +0.37 and −0.33 GPa, which is a bulk modulus of 17.5 GPa. Each 1% of volume changes a by 0.34%, b by 0.32% and c by 0.35%.", "The r²SCAN+rVV10 gap changes by −29 meV when squeezed and by +28 meV when stretched, so dE/d ln V is 1.40 eV and dE/dP is −80.2 meV per GPa.", "The gap stays direct, so the least direct gap has nearly the same slope."]}, "run_times": {"this_property": ["r²SCAN+rVV10 relaxation in a fixed cell, 6 runs (28 atoms, 54 k-points): from 19 s (1 step) to 72 s (5 steps) on 16 vCPUs (Intel Xeon), summing to 4.5 min.", "r²SCAN+rVV10 single point with band energies, 3 runs (28 atoms, 12 k-points, bands at 20 k-points): 26 to 44 s each on 16 vCPUs (Intel Xeon), summing to 1.8 min.", "Together these used 1.7 vCPU-hours."]}}